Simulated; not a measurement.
{"formula": "Cs2InSbI6", "space_group": "R-3", "property": "plasma frequency and Fermi velocity", "method": {"name": "r²SCAN+rVV10", "program": "The DFT code and BoltzTraP2 26.3.1", "known_error": "In our tests on 28 metals, its plasma frequencies missed the measured ones by 13% in the median and were mostly too high, most of all in the magnets Fe and FeSn, at 1.7 and 2.6 times the measured."}, "notes": ["The remaining notes are on the crystal's structure and ground state.", "The ground state's two gaps alone don't show whether spin–orbit coupling has inverted the bands."], "caution": "Some of these results are doubtful; see the notes after them.", "structure": {"cell": {"a": 8.705, "c": 20.978}, "sites": [["Cs", "6c", 0, 0, 0.2498], ["In", "3a", 0, 0, 0], ["Sb", "3b", 0, 0, 0.5], ["I", "18f", 0.0075, 0.4674, 0.249]], "relaxed_in": "r²SCAN+rVV10", "starting_structure": "a calculated one from the Alexandria database"}, "values": {"plasma_frequency_eV": null, "rms_fermi_velocity_1e5_m_per_s": null, "resistivity_times_mean_free_path_1e-16_ohm_m2": null}, "ground_state": {"method": "r²SCAN+rVV10", "program": "dft", "energy_above_hull_meV_per_atom": 65, "magnetic_order": "none"}, "notes_on_the_results": {"notes": ["BoltzTraP2 interpolated the bands from 568 irreducible k-points. The sums over the Fermi surface are at 300 K, without spin–orbit coupling. The plasma frequency is Drude's, unscreened. All electrons are taken to have one mean free path λ, which isn't calculated. Correlations that make electrons heavier are left out. The figures below failed a check, so they are only a guide, and aren't given as values.", "The plasma frequency is 0.16 eV in the ab plane and 0.15 along c, with a root mean square of 0.16. The root-mean-square velocity is 5.07 × 10⁵ m/s. On their own k-mesh, these sums have 0.002 states per eV and atom at the Fermi level.", "The resistivity times λ is 12000 × 10⁻¹⁶ Ω m² in the ab plane and 13000 along c, with a harmonic mean of 12000. A product of over 999 isn't given as a value, since it is only rough, and the k-mesh's noise can make it far too low.", "With under 0.02 states per eV and atom at the Fermi level the sums are unsure, since the k-meshes may miss or misjudge such small pockets of carriers. The valence and conduction bands overlap by next to nothing, if at all, so the number of carriers depends strongly on the temperature.", "A plasma frequency under 0.2 eV may be mostly the k-mesh's noise.", "The remaining notes are on the crystal's structure and ground state.", "The ground state's bands, in r²SCAN+rVV10, touch or overlap only slightly, and that functional can close a real gap."]}, "run_times": {"this_property": ["r²SCAN+rVV10 single point with band energies, 7 runs (10 atoms, 5×5×5 k-mesh): from 19 s (bands at 30 k-points) to 73 s (bands at 568 k-points) on 16 vCPUs (Intel Xeon), summing to 4.2 min.", "BoltzTraP2, band interpolation and Boltzmann transport, 4 runs (10 atoms, 4 bands): from 2 s (226 irreducible k-points) to 5 s (568 irreducible k-points) on 4 vCPUs (AMD EPYC), summing to 17 s.", "Together these used 69 vCPU-minutes."]}}